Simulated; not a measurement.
{"formula": "Ba6Te3Se2S", "space_group": "C2/m", "property": "band gap", "method": {"name": "HSE06, without phonons or spin–orbit coupling, but for the values that name the coupling", "program": "dft", "known_error": "In our tests on 150 semiconductors to which it gave 1 to 4 eV, HSE06 missed the measured gap by 0.3 eV on average, and was up to about 1 eV too narrow in ionic ones."}, "notes": ["HSE06's band edges were sought on its k-mesh, at points where the ground state's bands lie at or near their edges, and where its own levels pointed to a narrower gap. So a place that symmetry doesn't fix is usually taken from those bands, and is only rough.", "The change that spin–orbit coupling makes to the gap is from HSE06 made self-consistent with it.", "In our tests on 16 gaps under 4 eV, HSE06 with the coupling was 0.2 eV narrower than measured on average, and it can be 1 eV narrower in an ionic crystal.", "Coordinates of k are in the reciprocal axes of the conventional cell."], "structure": {"cell": {"a": 20.895, "b": 4.782, "c": 9.597, "beta": 103.52}, "sites": [["Ba", "4i", 0.1607, 0, 0.5899], ["Ba", "4i", 0.1699, 0, 0.0751], ["Ba", "4i", 0.4974, 0, 0.2642], ["Te", "2a", 0, 0, 0], ["Te", "4i", 0.3324, 0, 0.6659], ["Se", "4i", 0.334, 0, 0.1678], ["S", "2c", 0, 0, 0.5]], "relaxed_in": "r²SCAN+rVV10", "starting_structure": "a calculated one from the Alexandria database"}, "values": {"band_gap_eV": 2.37, "gap_type": "indirect", "valence_top_at": "Γ", "conduction_bottom_at": "zone-boundary point k = (1, 0, 0)", "least_direct_gap_eV": 2.48, "least_direct_gap_at": "near k = (0.67, 0, 0)", "band_gap_with_spin_orbit_eV": 2.11, "least_direct_gap_with_spin_orbit_eV": 2.3}, "ground_state": {"method": "r²SCAN+rVV10", "program": "dft", "energy_above_hull_meV_per_atom": 21, "band_gap_eV": 1.93, "band_gap_with_spin_orbit_eV": 1.71, "magnetic_order": "none"}, "run_times": {"this_property": ["HSE06 single point with band energies (12 atoms, 30 k-points, bands at 6 k-points): 34 s on 32 vCPUs (Intel Xeon).", "HSE06 single point with band energies (12 atoms, 10 k-points, bands at 2 k-points): 19 s on 16 vCPUs (AMD EPYC).", "HSE06+SOC single point with band energies (12 atoms, 10 k-points, bands at 2 k-points): 69 s on 32 vCPUs (AMD EPYC).", "Together these used 60 vCPU-minutes."]}}